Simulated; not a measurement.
{"formula": "BaSnTe2F", "space_group": "P4/nmm", "property": "relaxed structure and formation energy", "method": {"name": "r²SCAN+rVV10", "program": "dft"}, "notes": ["The values with spin–orbit coupling rest on a further run, with no atom moved. All the others leave it out.", "The hull is built from a list of measured and predicted phases of these elements, in the same method. Most of those were relaxed by a learned potential and then loosely by DFT, which in a few left the potential's cell as it was.", "The states at the Fermi level are averaged over about 0.1 eV.", "A label such as Te1 counts that element's sites, in the structure's order.", "The formation energy is relative to bcc Ba, grey Sn, trigonal Te and F₂ molecules.", "Our list of phases has no other structure of this formula, so none was compared."], "values": {"formation_energy_eV_per_atom": -1.767, "energy_above_hull_meV_per_atom": 55, "cohesive_energy_eV_per_atom": 4.08, "band_gap_eV": 0.0, "states_at_fermi_level_per_eV_per_atom": 0.41, "unenhanced_sommerfeld_coefficient_mJ_per_K2_per_mol_of_atoms": 0.96, "density_g_per_cm3": 6.05, "volume_Å3_per_atom": 29.1, "magnetic_order": "none", "formation_energy_with_spin_orbit_eV_per_atom": -1.767, "band_gap_with_spin_orbit_eV": 0.0, "states_at_fermi_level_with_spin_orbit_per_eV_per_atom": 0.45, "dimensions_of_bonding": 3, "is_polar": false, "nearest_neighbours_Å": {"Ba–F": 2.66, "Sn–Te": 2.81}, "neighbours": {"Ba": "4 F at 2.66 Å and 5 Te (4 at 3.53 and 1 at 4.24 Å) [1 more Te at 4.50 Å]", "Sn": "6 Te (1 at 2.81, 1 at 3.12 and 4 at 3.15 Å) [SnTe₆ octahedron, uneven bonds]", "Te1": "5 Sn (1 at 3.12 and 4 at 3.15 Å) and 1 Ba at 4.24 Å", "Te2": "1 Sn at 2.81 Å and 4 Ba at 3.53 Å", "F": "4 Ba at 2.66 Å"}, "lowest_mixture_of_other_formulas": [{"formula": "Ba2SnTe5", "space_group": "Pnma", "share_of_atoms": 0.4, "formation_energy_eV_per_atom": -1.176, "structure_is_from": "the Materials Project"}, {"formula": "BaF2", "space_group": "Fm-3m", "share_of_atoms": 0.3, "formation_energy_eV_per_atom": -4.222, "structure_is_from": "the Materials Project"}, {"formula": "SnTe", "space_group": "Fm-3m", "share_of_atoms": 0.3, "formation_energy_eV_per_atom": -0.283, "structure_is_from": "the Materials Project"}], "energy_above_that_mixture_meV_per_atom": 55}, "structure": {"origin_choice": 2, "cell": {"a": 4.456, "c": 14.656}, "sites": [["Ba", "2c", 0.25, 0.25, 0.0993], ["Sn", "2c", 0.25, 0.25, 0.6012], ["Te", "2c", 0.25, 0.25, 0.3884], ["Te", "2c", 0.25, 0.25, 0.7926], ["F", "2a", 0.75, 0.25, 0]], "relaxed_in": "r²SCAN+rVV10", "before_relaxation": {"source": "a calculated one from the Alexandria database", "space_group": "P4/nmm", "origin_choice": 2, "cell": {"a": 4.509, "c": 14.935}, "sites": [["Ba", "2c", 0.25, 0.25, 0.1009], ["Sn", "2c", 0.25, 0.25, 0.5983], ["Te", "2c", 0.25, 0.25, 0.3878], ["Te", "2c", 0.25, 0.25, 0.7894], ["F", "2a", 0.75, 0.25, 0]]}}, "notes_on_the_results": {"notes": ["DFT reaches this structure both by itself and after a learned potential has taken the relaxation's first steps. No distortion of lower symmetry was looked for, except any that an order of spins or orbitals brings, so the crystal may be unstable against one.", "Through its 5 Te and 4 F, Ba shares faces with 4 Ba, edges with 4 Ba and 4 Sn, and corners with 4 Ba and 1 Sn. Through its 6 Te, Sn shares edges with 4 Ba and 8 Sn, and corners with 1 Ba and 4 Sn (Sn–Te–Sn 174°).", "No moments survive from a start with parallel spins."], "on_the_method": {"known_error": "On compounds with a large volume per atom in our tests, it missed measured formation enthalpies by 0.06 eV per atom and volumes by 1.7% on average. Its competing phases and elements may have used any of our builds. Put on one zero, their energies agreed within 0.13 meV per atom in nine of ten, but about one magnetic run in fifty ended in another state."}}, "run_times": {"relaxation_and_ground_state": ["The learned potential PET-MAD, first guess at the structure, which DFT may not use (10 atoms): 16 s on 4 vCPUs (AMD EPYC).", "r²SCAN+rVV10 single point, 5 runs (10 atoms): from 20 s (128 k-points, spin-polarised, light settings) to 38 s (32 k-points, spin-polarised) on 4 vCPUs (Intel Xeon), summing to 2.5 min.", "r²SCAN+rVV10 relaxation, 2 runs (10 atoms): 11 s (144 k-points, 7 steps) and 17 s (324 k-points, 6 steps) on 16 vCPUs (AMD EPYC).", "r²SCAN+rVV10 relaxation (10 atoms, 50 k-points, 5 steps): 16 s on 4 vCPUs (Intel Xeon).", "r²SCAN+rVV10 single point with band energies (10 atoms, 243 k-points, bands at 102 k-points): 10 s on 16 vCPUs (AMD EPYC).", "r²SCAN+rVV10 single point with density of states (10 atoms, 98 k-points, 784-point k-mesh for the density of states): 9 s on 16 vCPUs (AMD EPYC).", "r²SCAN+rVV10+SOC single point with density of states (10 atoms, 98 k-points, 784-point k-mesh for the density of states): 51 s on 16 vCPUs (Intel Xeon).", "Together these used 38 vCPU-minutes."]}}